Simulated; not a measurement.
{"formula": "Au8Ga3", "space_group": "Cmmm", "property": "electric field gradients and quadrupole couplings", "method": {"name": "r²SCAN", "program": "dft", "known_error": "These runs use's own PAW data, which differ from the ground state's."}, "notes": ["The gradients are for atoms at rest. Vzz is the tensor's principal value of largest size. A coupling is the size of eQVzz/h, for the isotope's tabulated quadrupole moment Q (Stone, IAEA, INDC(NDS)-0833, 2021). A site's number counts its element's sites in the structure's order.", "Spin–orbit coupling is left out, which can move the gradients at and beside Au. In our tests it moved some heavy elements' by next to nothing, and Bi's in Bi₂Se₃ by over half."], "caution": "Some of these results are doubtful; see the notes after them.", "structure": {"cell": {"a": 7.743, "b": 8.44, "c": 6.477}, "sites": [["Au", "8n", 0, 0.252, 0.2242], ["Au", "8o", 0.2666, 0, 0.2491], ["Ga", "2a", 0, 0, 0], ["Ga", "4f", 0.25, 0.25, 0.5]], "relaxed_in": "r²SCAN", "starting_structure": "a calculated one from the Alexandria database"}, "values": {"sites": {"Au1": {"Vzz_1e21_V_per_m2": 9.92, "asymmetry": 0.73, "Vzz_axis": "at 75° to its shortest bond (to Ga)", "isotope": "197Au", "quadrupole_coupling_size_MHz": 131, "highest_NQR_line_MHz": 71.2}, "Au2": {"Vzz_1e21_V_per_m2": 12.4, "asymmetry": 0.45, "Vzz_axis": "along c", "isotope": "197Au", "quadrupole_coupling_size_MHz": 164, "highest_NQR_line_MHz": 84.6}, "Ga1": {"Vzz_1e21_V_per_m2": 3.34, "asymmetry": 0.98, "isotope": "69Ga", "quadrupole_coupling_size_MHz": 13.8, "highest_NQR_line_MHz": 7.93}, "Ga2": {"Vzz_1e21_V_per_m2": -3.72, "asymmetry": 0.76, "isotope": "69Ga", "quadrupole_coupling_size_MHz": 15.4, "highest_NQR_line_MHz": 8.4}}}, "ground_state": {"method": "r²SCAN", "program": "dft", "energy_above_hull_meV_per_atom": 73, "magnetic_order": "none"}, "notes_on_the_results": {"notes": ["By Löwdin's projections in the DFT code, Au1's d orbitals hold 9.66 electrons, and dxy + dx²−y² − (dxz + dyz)/2 − dz² is −0.03, with z along the axis of Vzz; Au2's d orbitals hold 9.68 electrons, and dxy + dx²−y² − (dxz + dyz)/2 − dz² is −0.02, with z along the axis of Vzz. These counts move charge from anions to cations, so they compare only between sites with like neighbours, and to about 0.03 electron. A positive imbalance makes Vzz more positive, but uneven p orbitals, which aren't counted, often outweigh it.", "The gradient at Au1 and Au2 is less sure than the known error says. Those of linear gold(I) were 11 to 38% too small, and those of square-planar gold(III) up to 1.9 mm/s off, most of all where the measured one is near zero.", "At Ga1 and Ga2, a coarser mesh of k-points may change the gradient by up to a quarter, or by 0.04 × 10²¹ V/m² where it is small.", "Where the asymmetry is near 1, Vzz's sign and axis say little.", "The remaining notes are on the crystal's structure and ground state.", "Another structure of this formula, one built by analogy with a form of Au₈Al₃, in space group R-3c, lies 41 meV per atom below the crystal."]}, "run_times": {"this_property": ["r²SCAN single point with electric field gradients (11 atoms, 980 k-points): 1.9 min on 4 vCPUs (Intel Xeon).", "r²SCAN single point with electric field gradients on a coarser k-mesh as a check (11 atoms, 500 k-points): 27 s on 4 vCPUs (Intel Xeon).", "r²SCAN single point (11 atoms, 432 k-points): 63 s on 4 vCPUs (Intel Xeon).", "Together these used 14 vCPU-minutes."]}}